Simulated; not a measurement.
{"formula": "Ga4Al3", "space_group": "C2/m", "property": "optical response and colour of a metal", "method": {"name": "r²SCAN", "program": "dft", "known_error": "In our tests on 21 metals, its reflectance near 633 nm missed the measured one by 4 percentage points in the median, but by 19 to 28 in copper, TiN and AuAl₂, and in an earlier test by 38 in VN."}, "notes": ["The spectrum is that of independent particles, without local fields or spin–orbit coupling. The free electrons' damping isn't calculated, but taken as 0.1 eV. The transitions between bands are smeared by 0.1 eV, and their lifetimes, which would smooth peaks and dips, are left out.", "A reflectance is a flat surface's at normal incidence, and the colour is that of its mirror reflection in daylight. They and ε are means over polarisations. The film is free-standing and has that mean ε, and the sunlight is AM1.5G. The sphere is far smaller than the wavelength, and a value for a range is a mean over photon energy.", "The lowest plasmon is taken as the first energy at which ε₁ rises through zero with an ε₂ under 2, or under 5 if that zero is sharp. The strongest peak of energy loss can lie far higher. Over 8 eV ε₁ often grazes zero, so the plasmon can be many eV wide, and another zero could have counted. Its energy hasn't been tested against measurement."], "values": {"unscreened_plasma_energy_of_free_electrons_eV": 9.44, "least_unscreened_plasma_energy_over_polarisations_eV": 8.85, "polarisation_of_plasmon_and_onset": "in the direction in which the crystal conducts best", "lowest_plasmon_eV": 14.38, "interband_onset_eV": null, "reflectance_percent": {"450 nm": 90, "550 nm": 90, "633 nm": 90, "650 nm": 89}, "permittivity_at_633_nm": {"ε1": -55, "ε2": 26}, "interband_ε2": {"0.5 eV": 204, "0.75 eV": 165, "1 eV": 111, "1.25 eV": 70, "1.5 eV": 47, "2 eV": 23, "3 eV": 7.0, "5 eV": 1.6}, "plasmonic_quality_−ε1/ε2_at_633_nm": 2.1, "colour_CIELAB": {"L*": 96, "a*": 0, "b*": 0, "C*": 0}, "sunlight_absorbed_by_an_opaque_piece_percent": 10, "daylight_through_a_10_nm_film_percent": 8, "width_of_hyperbolic_range_eV": 0.0, "absorption_of_a_small_sphere_in_water_um2_per_um3": {"400 to 700 nm": 2.8, "700 to 1350 nm": 0.78}, "mean_interband_ε2_from_800_to_2500_nm": 113}, "structure": {"cell": {"a": 13.185, "b": 2.956, "c": 7.243, "beta": 119.8}, "sites": [["Ga", "4i", 0.0682, 0, 0.42], ["Ga", "4i", 0.3582, 0, 0.0919], ["Al", "2a", 0, 0, 0], ["Al", "4i", 0.2387, 0, 0.3092]], "relaxed_in": "r²SCAN", "starting_structure": "a calculated one from the Alexandria database"}, "ground_state": {"method": "r²SCAN", "program": "dft", "energy_above_hull_meV_per_atom": 117, "magnetic_order": "none"}, "notes_on_the_results": {"notes": ["The free electrons' plasma energy is 9.44 eV (9.9 at 10° from c, 9.5 at 20° from a and 8.8 along b). The plasmon is given for light polarised in the direction in which the crystal conducts best. With the transitions between bands, the lowest plasmon lies at 14.38 eV, where that polarisation's ε₁ rises through zero and ε₂, with the free electrons' part, is 0.07.", "For light polarised in the direction in which the crystal conducts best, the ε₂ of the transitions between bands is already over 1 at 0.3 eV, the lowest energy that is looked at, so no onset is given. A clear window, in which it stays under 1 just above the plasmon, is looked for only where the plasmon lies under 5 eV.", "At 633 nm, depending on the polarisation, the reflectance runs from 89 to 91%, a contrast of 2 points.", "The absorption of a small sphere of it in water has no strong, clear peak between 0.5 and 5 eV, but rises to 29 μm² per μm³ by 5 eV. The sphere's plasmon needs ε₁ near −3.5 and a small ε₂."]}, "run_times": {"this_property": ["r²SCAN single point with independent-particle optics (7 atoms, 540 k-points, 70 bands, k·p interpolation between the k-points): 93 s on 4 vCPUs (AMD EPYC)."]}}